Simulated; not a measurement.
{"material": "amorphous Si₅₇B₂₅P₁₈ oxide", "nominal_atomic_percent": {"B": 8.43, "O": 66.27, "P": 6.07, "Si": 19.22}, "how_its_cells_were_made": "The learned potential PET-MAD-S 1.6 cooled 6 melts of about 99 atoms (starting temperature 4400 to 4500 K) at 120 K/ps, with its pressure corrected to DFT's, to 45% of their starting temperature, and then to 300 K in a few ps. VASP, in r²SCAN+rVV10 without spin, then relaxed each glass's atoms and volume at 0 K. Springs kept the hot anions from pairing. So fast a quench leaves more disorder than a real glass has, and the composition may really crystallise or unmix.", "cell": "Number 6 of 6. One cell's values scatter about the glass's.", "atoms_in_the_cell": {"B": 8, "O": 65, "P": 6, "Si": 19}, "structure": {"method": "A learned potential's quench, last relaxed in r²SCAN+rVV10 by our DFT code.", "cubic_cell_side_angstrom": 11.066, "positions_angstrom": {"B": [[8.42, 8.22, 5.69], [8.15, 7.52, 1.35], [5.24, 10.22, 7.98], [7.46, 0.65, 3.55], [4.78, 6.3, 10.43], [10.01, 2.63, 1.45], [5.9, 2.62, 3.02], [0.36, 9.32, 1.77]], "O": [[5.86, 7.11, 10.29], [10.66, 0.7, 10.1], [6.45, 4.43, 9.09], [10.65, 6.06, 0.98], [10.57, 4.87, 5.85], [10.25, 5.85, 3.55], [4.43, 2.48, 0.16], [9.15, 10.46, 0.49], [7.16, 8.67, 5.39], [7.31, 4.98, 0.21], [5.72, 6.33, 2.09], [4.15, 11.01, 8.13], [2.29, 4.58, 9.11], [4.32, 4.62, 7.52], [5.21, 9.03, 8.66], [3.83, 5.2, 3.6], [8.33, 6.36, 2.04], [1.52, 6.48, 5.48], [0.17, 2.16, 1.82], [8.8, 6.91, 5.55], [1.57, 1.07, 3.74], [0.05, 2.09, 7.96], [1.12, 8.34, 1.21], [7.75, 8.25, 8.86], [10.44, 10.67, 7.89], [4.7, 5.22, 0.14], [3.73, 6.64, 9.57], [9.29, 9.14, 6.17], [8.42, 5.94, 9.25], [6.29, 10.51, 7.17], [1.88, 6.78, 8.05], [6.76, 4.31, 6.57], [8.28, 4.5, 4.52], [7.73, 8.68, 1.94], [0.17, 10.68, 5.34], [0.75, 10.61, 1.73], [3.15, 2.31, 8.07], [6.92, 1.61, 2.81], [2.63, 1.19, 1.35], [9.56, 3.86, 1.84], [4.92, 9.94, 5.07], [8.79, 3.53, 9.76], [10.21, 9.0, 2.33], [3.32, 8.18, 6.26], [8.1, 0.72, 9.69], [1.46, 6.48, 10.47], [6.04, 5.86, 4.66], [5.94, 3.14, 4.37], [6.11, 3.73, 2.09], [9.16, 1.85, 0.69], [1.61, 0.25, 8.73], [8.55, 7.62, 0.03], [1.42, 4.32, 3.98], [2.47, 0.54, 6.2], [4.54, 2.03, 2.72], [8.52, 10.97, 3.04], [5.98, 6.63, 7.71], [2.44, 9.71, 4.33], [1.94, 4.09, 6.53], [0.77, 8.69, 6.82], [10.22, 7.75, 9.2], [4.28, 7.76, 3.8], [2.01, 6.01, 1.97], [2.79, 3.56, 1.8], [7.08, 0.31, 4.83]], "P": [[7.8, 4.58, 9.86], [9.14, 0.7, 10.69], [0.12, 0.79, 8.6], [2.32, 6.1, 9.32], [8.86, 7.42, 9.6], [3.73, 2.32, 1.43]], "Si": [[2.93, 3.83, 7.75], [1.87, 7.57, 6.6], [1.02, 6.75, 0.97], [1.07, 4.9, 5.45], [2.85, 0.76, 7.76], [5.97, 4.98, 1.18], [1.24, 1.01, 2.16], [8.86, 9.85, 1.98], [9.43, 5.56, 4.93], [5.87, 5.01, 7.67], [9.67, 5.44, 2.1], [1.69, 11.04, 4.91], [4.99, 6.33, 3.54], [6.44, 10.14, 5.6], [10.68, 9.78, 6.55], [2.5, 4.75, 2.85], [6.71, 4.39, 4.95], [6.18, 7.78, 8.82], [3.76, 8.88, 4.83]]}}, "density": {"method": "The volume that VASP's r²SCAN+rVV10 gave after the learned potential's quench.", "known_error": "It was 4% from the measured density (root mean square) in 45 oxide glasses and dense films.", "g_per_cm3": 2.26}, "thermal_conductivity": {"method": "Calculated by the harmonic theory of Allen and Feldman, in r²SCAN+rVV10 without spin, by our plane-wave PAW DFT code. That relaxed the cell's atoms again at its volume, to 0.003 eV/Å, and found its force constants by perturbation theory, at 500 eV and Γ. They were interpolated to 4×4×4 wavevectors, with the long-ranged forces of the Born charges. A mode's diffusivity sums its couplings to the others by the heat flux, and we gave that sum's delta function a Gaussian's standard deviation of 1.7 meV, which is four spacings of the lower half of the modes. The modes have Bose–Einstein statistics, and the structure is frozen at every temperature. Anharmonicity, the long free paths of sound waves, any electrons' heat and a film's interfaces are left out.", "known_error": "It usually reads low, and it failed its check on films. For about 55 bulk oxide glasses at room temperature, it gave a median 0.8 of the measured value, and 0.65 to 1.1 for eight in ten. About a quarter of those were measured as diffusivities, which we multiplied by our own heat capacities. For 19 oxide and nitride films the median was 0.8 too, but that range was 0.5 to 1.6, and it predicted the changes between one laboratory's films no better than assuming none. In–Zn and In–Ga–Zn oxides read 0.45 to 0.75, and no oxide of Hf or Zr could be checked. Other temperatures are nearly unchecked, and the cold values can be much lower still, as Si₃N₄'s was at 100 K.", "at_300_k_w_per_m_k": 0.8, "along_x_y_and_z_at_300_k_w_per_m_k": [0.819, 0.862, 0.72], "by_temperature_w_per_m_k": {"100 K": 0.412, "150 K": 0.56, "200 K": 0.664, "250 K": 0.741, "300 K": 0.8, "400 K": 0.884, "500 K": 0.939, "600 K": 0.976}}, "dielectric_response": {"method": "Perturbation theory in r²SCAN+rVV10 by our DFT code, on a shifted 2×2×2 mesh, with the ions' part from the harmonic modes at Γ. One soft mode can dominate that part in a cell.", "known_error": "These weren't themselves checked against measurements. In 356 oxide cells both constants were a median 2% above those of a method in VASP, whose static constant erred by about 25% against measured oxides. That one was 1.6 to 1.8 times too high for five of nine films with much La or Zr, and only 0.4 to 0.6 of the four highest measured constants, those of Nb₂O₅, SrTa₂O₆, LaLuO₃ and a bismuth borate.", "electronic_dielectric_constant": 2.21, "static_dielectric_constant": 4.04, "mean_born_charges_e": {"B": 2.38, "O": -1.58, "P": 3.47, "Si": 3.3}}, "run_times": ["r²SCAN+rVV10 relaxation, perturbation theory with a field and Allen–Feldman sums in our DFT code (98 atoms): 400 s on 16 vCPUs (AMD EPYC)."]}